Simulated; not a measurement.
{"formula": "Na2Ca2(CO3)3", "space_group": "Amm2", "property": "dielectric response", "method": {"name": "r²SCAN perturbation theory, at 0 K", "program": "dft", "known_error": "In our tests against measurements, in r²SCAN, electronic permittivities of main-group and closed-shell compounds were typically 4% too high (65 crystals), and static ones under 20 were 4% off (85, mostly measured at room temperature)."}, "notes": ["The indices and the reflectance, at normal incidence, hold well below the gap and above the vibrations, and the polarisability is by Clausius and Mossotti's relation. A single permittivity is a mean over directions, and the single index and the reflectance follow from the mean electronic permittivity. The principal indices are listed lowest first, and the birefringence is their spread.", "Tensors have x along a and y in the plane of a and b, and a Born tensor is that of the atom at its site's listed position, with a row for each direction of the field. An element's sites are numbered in the structure's order.", "The listed frequencies are harmonic, at Γ and transverse, with each degenerate set given once. Stability away from Γ wasn't calculated.", "The static permittivity is for a cell that keeps its shape, so it leaves out any part from a piezoelectric strain.", "The remaining notes are on the crystal's structure and ground state.", "The gap in r²SCAN is typically 20 to 30% too narrow, by our tests."], "structure": {"cell": {"a": 4.945, "b": 11.005, "c": 7.072}, "sites": [["Na", "2a", 0, 0, 0], ["Na", "2b", 0.5, 0, 0.3114], ["Ca", "4d", 0, 0.2162, 0.3846], ["C", "2a", 0, 0, 0.6123], ["C", "4e", 0.5, 0.2051, 0.0576], ["O", "2a", 0, 0, 0.4273], ["O", "4d", 0, 0.1018, 0.6992], ["O", "4e", 0.5, 0.1957, 0.4636], ["O", "8f", 0.2735, 0.1547, 0.1023]], "relaxed_in": "r²SCAN", "starting_structure": "a measured one from the Crystallography Open Database"}, "values": {"static_permittivity": 6.95, "electronic_permittivity": 2.46, "ionic_permittivity": 4.49, "refractive_index": 1.57, "principal_refractive_indices": [1.546, 1.579, 1.584], "birefringence": 0.038, "reflectance_below_the_gap": 0.049, "electronic_polarisability_Å3_per_formula_unit": 15.1, "static_permittivity_tensor": [[8.1, 0, 0], [0, 5.85, 0], [0, 0, 6.91]], "electronic_permittivity_tensor": [[2.49, 0, 0], [0, 2.51, 0], [0, 0, 2.39]], "born_charges_e": [{"site": "Na1", "mean": 1.12, "tensor": [[1.06, 0, 0], [0, 1.19, 0], [0, 0, 1.1]]}, {"site": "Na2", "mean": 1.14, "tensor": [[0.99, 0, 0], [0, 1.34, 0], [0, 0, 1.08]]}, {"site": "Ca", "mean": 2.43, "tensor": [[2.57, 0, 0], [0, 2.26, -0.38], [0, -0.2, 2.46]]}, {"site": "C1", "mean": 2.15, "tensor": [[0.24, 0, 0], [0, 3.51, 0], [0, 0, 2.69]]}, {"site": "C2", "mean": 2.04, "tensor": [[3.16, 0, 0], [0, 1.89, -0.97], [0, -1.26, 1.07]]}, {"site": "O1", "mean": -1.51, "tensor": [[-0.75, 0, 0], [0, -1.64, 0], [0, 0, -2.14]]}, {"site": "O2", "mean": -1.52, "tensor": [[-0.63, 0, 0], [0, -2.45, -0.68], [0, -0.59, -1.47]]}, {"site": "O3", "mean": -1.37, "tensor": [[-1.4, 0, 0], [0, -1.56, -0.57], [0, -0.73, -1.14]]}, {"site": "O4", "mean": -1.52, "tensor": [[-2.24, -0.37, 0.27], [-0.38, -1.18, 0.19], [0.31, 0.32, -1.14]]}], "infrared_active_frequencies_cm-1": [136, 137, 144, 159, 160, 170, 181, 186, 186, 199, 204, 207, 209, 219, 230, 250, 251, 263, 272, 276, 294, 320, 693, 694, 709, 713, 731, 839, 853, 861, 1084, 1101, 1102, 1414, 1444, 1483, 1493, 1529], "permittivity_that_each_adds": [0.01, 0.54, 0.0, 0.01, 0.01, 0.06, 0.07, 0.0, 0.01, 0.36, 0.02, 1.22, 0.14, 0.01, 0.71, 0.01, 0.13, 0.2, 0.22, 0.03, 0.3, 0.08, 0.0, 0.0, 0.0, 0.0, 0.0, 0.0, 0.01, 0.01, 0.0, 0.0, 0.0, 0.04, 0.11, 0.04, 0.11, 0.0], "other_optical_frequencies_cm-1": [111, 168, 174, 203, 268, 710, 1431], "highest_polar_longitudinal_frequency_cm-1": 1598}, "measured": ["Measured: highest zone-centre phonon 1513 cm⁻¹ (295 K, Raman spectroscopy).", "Measured: refractive index 1.555 (shortite, at 589 nm, single listed index)."], "ground_state": {"method": "r²SCAN", "program": "dft", "energy_above_hull_meV_per_atom": 0, "magnetic_order": "none"}, "notes_on_the_results": {"notes": ["Of the 4.49 that the ions add to the mean permittivity, 1.22 comes from the vibration at 207 cm⁻¹ (kinetic energy 49% Ca, 32% O and 11% Na), 0.71 from that at 230 cm⁻¹ (61% O, 24% Ca and 11% Na) and 0.54 from that at 137 cm⁻¹ (50% O, 38% Na and 11% C). The polar vibrations' mean frequency, weighted by what each adds and taken over inverse squares, is 210 cm⁻¹.", "The lowest optical vibration's kinetic energy is 78% O and 16% Ca, and the highest one's 72% C and 28% O."]}, "run_times": {"this_property": ["r²SCAN DFPT Γ-point phonons, permittivity and Born charges with their ground state (16 atoms, 48 k-points, further k-points of its own for the field's response): 28 s on 16 vCPUs (AMD EPYC)."]}}